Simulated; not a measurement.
{"material": "amorphous Lu₀.₇Sn₀.₃O₁.₆₅ on GaN", "family": "amorphous insulators on GaN and silicon carbide", "design": {"channel": "GaN", "host": "Lu", "guest": "Sn", "share": 0.3, "nitrogen": 0}, "what": "one periodic stack of amorphous Lu₀.₇Sn₀.₃O₁.₆₅ and GaN(0001), with two interfaces", "formula": "Ga120Lu28Sn12H18N120O75", "method": "Quenched from the melt with the learned potential PET-MAD, and partly relaxed in r²SCAN with the channel's inner planes held. The barriers use this stack's line-up, HSE06 edges for the channel, and dielectric-dependent PBE0 edges for the vibrating glass. The channel is two mirrored halves, whose backs are capped with hydrogen and face each other across a gap.", "check_against_measurements": {"summary": "Barriers for holes were compared with 18 photoemission values from three groups, mostly of simple oxides on GaN. A change of insulator within one group's values was 0.63 eV off, against 1.03 eV for predicting no change, but among the metal oxides alone it was hardly better than predicting no change. Barriers for electrons failed the same check (1.6 eV off, no better than no change), and oxynitrides, the interface's own dipole and the other properties are unchecked.", "properties": {"barrier for holes": {"bar": "missed, with an error in a change of 0.63 eV, where 0.5 was allowed and predicting no change gives 1.03", "least_change_taken_as_resolved": "0.65 eV"}}, "failed": {"barrier for electrons": "an error in a change of 1.63 eV, against a bar of 0.50 and 1.60 for predicting no change"}}, "known_limit": "Against 12 measured cases on GaN and SiC, ten of this method's conduction edges were within about 0.8 eV, as often high as low. MgO's was about 3 eV too low, and that of an oxide of Al and Ti 1.5 eV too high. So a change in the barrier for electrons between insulators was no better than predicting none.", "caveats": ["By our own rule, a cell is partly crystallised if its cations' strongest Bragg peak is over half a perfect crystal's. Glassy ones have 0.15 to 0.4 of it, and some lie between.", "The hybrid's gaps of these glasses can miss those of real films by about 2 eV either way. Silica's is 9.9 eV against a measured 8.9 (Afanas'ev and Stesmans, 2000), and MgO's barriers on GaN are 2.3 eV for holes and 0.1 for electrons, against a measured 1.2 and 2.8 (Supardan and colleagues, 2019)."], "quench_ps": 13.8, "partly_crystallised": false, "strongest_bragg_peak_of_the_cations": 0.239, "barriers_ev": {"electrons": 0.302, "holes": 1.09}, "r2scan_gap_at_one_k_point_ev": 2.029, "largest_force_left_ev_angstrom": 0.049, "structure_from_learned_potential": {"lattice_angstrom": [[9.567, 5.524, 0.0], [-9.567, 5.524, 0.0], [0.0, 0.0, 44.883]], "sites_fractional": [["Ga", 0.9999, 0.4983, 0.6276], ["Ga", 0.164, 0.8307, 0.6263], ["Ga", 0.9946, 0.9959, 0.6216], ["Ga", 0.1631, 0.3294, 0.6246], ["Ga", 0.3325, 0.6667, 0.6252], ["Ga", 0.3324, 0.1639, 0.6164], ["Ga", 0.5016, 0.4968, 0.6252], ["Ga", 0.6642, 0.8279, 0.6244], ["Ga", 0.5026, 0.9978, 0.6261], ["Ga", 0.6686, 0.3309, 0.6273], ["Ga", 0.8361, 0.666, 0.6252], ["Ga", 0.834, 0.1638, 0.626], ["N", 0.1652, 0.6653, 0.6114], ["N", 0.3325, 0.9964, 0.6111], ["N", 0.165, 0.1642, 0.6095], ["N", 0.3328, 0.497, 0.6117], ["N", 0.4983, 0.8303, 0.6101], ["N", 0.5015, 0.3301, 0.6104], ["N", 0.6672, 0.6618, 0.6104], ["N", 0.8287, 0.9969, 0.6098], ["N", 0.668, 0.1654, 0.6114], ["N", 0.8334, 0.4978, 0.6117], ["N", 0.0007, 0.8323, 0.6098], ["N", 0.9998, 0.3325, 0.6109], ["Ga", 0.166, 0.6657, 0.5679], ["Ga", 0.3333, 0.9968, 0.5667], ["Ga", 0.1651, 0.1669, 0.5657], ["Ga", 0.3335, 0.5002, 0.5678], ["Ga", 0.4997, 0.8328, 0.5673], ["Ga", 0.503, 0.3353, 0.5665], ["Ga", 0.6673, 0.6665, 0.5673], ["Ga", 0.8315, 0.9999, 0.5668], ["Ga", 0.6671, 0.1667, 0.5681], ["Ga", 0.8338, 0.4997, 0.5681], ["Ga", 0.0, 0.8323, 0.5669], ["Ga", 0.9994, 0.3337, 0.5677], ["N", 0.0, 0.5, 0.553], ["N", 0.1667, 0.8333, 0.553], ["N", 0.0, 0.0, 0.553], ["N", 0.1667, 0.3333, 0.553], ["N", 0.3333, 0.6667, 0.553], ["N", 0.3333, 0.1667, 0.553], ["N", 0.5, 0.5, 0.553], ["N", 0.6667, 0.8333, 0.553], ["N", 0.5, 0.0, 0.553], ["N", 0.6667, 0.3333, 0.553], ["N", 0.8333, 0.6667, 0.553], ["N", 0.8333, 0.1667, 0.553], ["Ga", 0.0, 0.5, 0.5094], ["Ga", 0.1667, 0.8333, 0.5094], ["Ga", 0.0, 0.0, 0.5094], ["Ga", 0.1667, 0.3333, 0.5094], ["Ga", 0.3333, 0.6667, 0.5094], ["Ga", 0.3333, 0.1667, 0.5094], ["Ga", 0.5, 0.5, 0.5094], ["Ga", 0.6667, 0.8333, 0.5094], ["Ga", 0.5, 0.0, 0.5094], ["Ga", 0.6667, 0.3333, 0.5094], ["Ga", 0.8333, 0.6667, 0.5094], ["Ga", 0.8333, 0.1667, 0.5094], ["N", 0.1667, 0.6667, 0.4951], ["N", 0.3333, 1.0, 0.4951], ["N", 0.1667, 0.1667, 0.4951], ["N", 0.3333, 0.5, 0.4951], ["N", 0.5, 0.8333, 0.4951], ["N", 0.5, 0.3333, 0.4951], ["N", 0.6667, 0.6667, 0.4951], ["N", 0.8333, 1.0, 0.4951], ["N", 0.6667, 0.1667, 0.4951], ["N", 0.8333, 0.5, 0.4951], ["N", 0.0, 0.8333, 0.4951], ["N", 1.0, 0.3333, 0.4951], ["Ga", 0.1667, 0.6667, 0.4515], ["Ga", 0.3333, 1.0, 0.4515], ["Ga", 0.1667, 0.1667, 0.4515], ["Ga", 0.3333, 0.5, 0.4515], ["Ga", 0.5, 0.8333, 0.4515], ["Ga", 0.5, 0.3333, 0.4515], ["Ga", 0.6667, 0.6667, 0.4515], ["Ga", 0.8333, 1.0, 0.4515], ["Ga", 0.6667, 0.1667, 0.4515], ["Ga", 0.8333, 0.5, 0.4515], ["Ga", 0.0, 0.8333, 0.4515], ["Ga", 1.0, 0.3333, 0.4515], ["N", 0.0, 0.5, 0.4373], ["N", 0.1667, 0.8333, 0.4373], ["N", 0.0, 0.0, 0.4373], ["N", 0.1667, 0.3333, 0.4373], ["N", 0.3333, 0.6667, 0.4373], ["N", 0.3333, 0.1667, 0.4373], ["N", 0.5, 0.5, 0.4373], ["N", 0.6667, 0.8333, 0.4373], ["N", 0.5, 0.0, 0.4373], ["N", 0.6667, 0.3333, 0.4373], ["N", 0.8333, 0.6667, 0.4373], ["N", 0.8333, 0.1667, 0.4373], ["Ga", 0.0, 0.5, 0.3937], ["Ga", 0.1667, 0.8333, 0.3937], ["Ga", 0.0, 0.0, 0.3937], ["Ga", 0.1667, 0.3333, 0.3937], ["Ga", 0.3333, 0.6667, 0.3937], ["Ga", 0.3333, 0.1667, 0.3937], ["Ga", 0.5, 0.5, 0.3937], ["Ga", 0.6667, 0.8333, 0.3937], ["Ga", 0.5, 0.0, 0.3937], ["Ga", 0.6667, 0.3333, 0.3937], ["Ga", 0.8333, 0.6667, 0.3937], ["Ga", 0.8333, 0.1667, 0.3937], ["N", 0.1667, 0.6667, 0.3794], ["N", 0.3333, 1.0, 0.3794], ["N", 0.1667, 0.1667, 0.3794], ["N", 0.3333, 0.5, 0.3794], ["N", 0.5, 0.8333, 0.3794], ["N", 0.5, 0.3333, 0.3794], ["N", 0.6667, 0.6667, 0.3794], ["N", 0.8333, 1.0, 0.3794], ["N", 0.6667, 0.1667, 0.3794], ["N", 0.8333, 0.5, 0.3794], ["N", 0.0, 0.8333, 0.3794], ["N", 1.0, 0.3333, 0.3794], ["H", 0.3333, 1.0, 0.3567], ["H", 0.1667, 0.1667, 0.3567], ["H", 0.3333, 0.5, 0.3567], ["H", 0.5, 0.8333, 0.3567], ["H", 0.6667, 0.6667, 0.3567], ["H", 0.6667, 0.1667, 0.3567], ["H", 0.8333, 0.5, 0.3567], ["H", 0.0, 0.8333, 0.3567], ["H", 1.0, 0.3333, 0.3567], ["Ga", 0.0013, 0.5044, 0.9999], ["Ga", 0.168, 0.8472, 0.0002], ["Ga", 0.9979, 0.0052, 0.9999], ["Ga", 0.1682, 0.3394, 0.9997], ["Ga", 0.3391, 0.6725, 0.9991], ["Ga", 0.3366, 0.1734, 0.0015], ["Ga", 0.5029, 0.5079, 0.0009], ["Ga", 0.6665, 0.8389, 0.9983], ["Ga", 0.5038, 0.0051, 0.9967], ["Ga", 0.6722, 0.3402, 0.0011], ["Ga", 0.8353, 0.674, 0.9999], ["Ga", 0.8361, 0.1761, 0.0], ["N", 0.1711, 0.6762, 0.0128], ["N", 0.3397, 0.0076, 0.014], ["N", 0.1677, 0.1711, 0.0142], ["N", 0.3355, 0.5058, 0.0146], ["N", 0.5016, 0.8393, 0.0138], ["N", 0.504, 0.3402, 0.0144], ["N", 0.6683, 0.6736, 0.0144], ["N", 0.8321, 0.0062, 0.0139], ["N", 0.6657, 0.1709, 0.0143], ["N", 0.836, 0.5067, 0.0147], ["N", 0.0003, 0.8401, 0.0151], ["N", 0.004, 0.3411, 0.0153], ["Ga", 0.1677, 0.668, 0.0569], ["Ga", 0.3351, 0.0007, 0.0574], ["Ga", 0.1664, 0.1671, 0.0576], ["Ga", 0.3334, 0.5008, 0.0577], ["Ga", 0.5005, 0.8344, 0.057], ["Ga", 0.5009, 0.3344, 0.0579], ["Ga", 0.6671, 0.6681, 0.0576], ["Ga", 0.8328, 0.0005, 0.0573], ["Ga", 0.666, 0.1664, 0.0574], ["Ga", 0.834, 0.501, 0.0578], ["Ga", 0.0001, 0.8341, 0.0579], ["Ga", 0.0005, 0.3343, 0.0579], ["N", 0.0, 0.5, 0.0721], ["N", 0.1667, 0.8333, 0.0721], ["N", 0.0, 0.0, 0.0721], ["N", 0.1667, 0.3333, 0.0721], ["N", 0.3333, 0.6667, 0.0721], ["N", 0.3333, 0.1667, 0.0721], ["N", 0.5, 0.5, 0.0721], ["N", 0.6667, 0.8333, 0.0721], ["N", 0.5, 0.0, 0.0721], ["N", 0.6667, 0.3333, 0.0721], ["N", 0.8333, 0.6667, 0.0721], ["N", 0.8333, 0.1667, 0.0721], ["Ga", 0.0, 0.5, 0.1157], ["Ga", 0.1667, 0.8333, 0.1157], ["Ga", 0.0, 0.0, 0.1157], ["Ga", 0.1667, 0.3333, 0.1157], ["Ga", 0.3333, 0.6667, 0.1157], ["Ga", 0.3333, 0.1667, 0.1157], ["Ga", 0.5, 0.5, 0.1157], ["Ga", 0.6667, 0.8333, 0.1157], ["Ga", 0.5, 0.0, 0.1157], ["Ga", 0.6667, 0.3333, 0.1157], ["Ga", 0.8333, 0.6667, 0.1157], ["Ga", 0.8333, 0.1667, 0.1157], ["N", 0.1667, 0.6667, 0.13], ["N", 0.3333, 1.0, 0.13], ["N", 0.1667, 0.1667, 0.13], ["N", 0.3333, 0.5, 0.13], ["N", 0.5, 0.8333, 0.13], ["N", 0.5, 0.3333, 0.13], ["N", 0.6667, 0.6667, 0.13], ["N", 0.8333, 1.0, 0.13], ["N", 0.6667, 0.1667, 0.13], ["N", 0.8333, 0.5, 0.13], ["N", 0.0, 0.8333, 0.13], ["N", 1.0, 0.3333, 0.13], ["Ga", 0.1667, 0.6667, 0.1736], ["Ga", 0.3333, 1.0, 0.1736], ["Ga", 0.1667, 0.1667, 0.1736], ["Ga", 0.3333, 0.5, 0.1736], ["Ga", 0.5, 0.8333, 0.1736], ["Ga", 0.5, 0.3333, 0.1736], ["Ga", 0.6667, 0.6667, 0.1736], ["Ga", 0.8333, 1.0, 0.1736], ["Ga", 0.6667, 0.1667, 0.1736], ["Ga", 0.8333, 0.5, 0.1736], ["Ga", 0.0, 0.8333, 0.1736], ["Ga", 1.0, 0.3333, 0.1736], ["N", 0.0, 0.5, 0.1879], ["N", 0.1667, 0.8333, 0.1879], ["N", 0.0, 0.0, 0.1879], ["N", 0.1667, 0.3333, 0.1879], ["N", 0.3333, 0.6667, 0.1879], ["N", 0.3333, 0.1667, 0.1879], ["N", 0.5, 0.5, 0.1879], ["N", 0.6667, 0.8333, 0.1879], ["N", 0.5, 0.0, 0.1879], ["N", 0.6667, 0.3333, 0.1879], ["N", 0.8333, 0.6667, 0.1879], ["N", 0.8333, 0.1667, 0.1879], ["Ga", 0.0, 0.5, 0.2315], ["Ga", 0.1667, 0.8333, 0.2315], ["Ga", 0.0, 0.0, 0.2315], ["Ga", 0.1667, 0.3333, 0.2315], ["Ga", 0.3333, 0.6667, 0.2315], ["Ga", 0.3333, 0.1667, 0.2315], ["Ga", 0.5, 0.5, 0.2315], ["Ga", 0.6667, 0.8333, 0.2315], ["Ga", 0.5, 0.0, 0.2315], ["Ga", 0.6667, 0.3333, 0.2315], ["Ga", 0.8333, 0.6667, 0.2315], ["Ga", 0.8333, 0.1667, 0.2315], ["N", 0.1667, 0.6667, 0.2457], ["N", 0.3333, 1.0, 0.2457], ["N", 0.1667, 0.1667, 0.2457], ["N", 0.3333, 0.5, 0.2457], ["N", 0.5, 0.8333, 0.2457], ["N", 0.5, 0.3333, 0.2457], ["N", 0.6667, 0.6667, 0.2457], ["N", 0.8333, 1.0, 0.2457], ["N", 0.6667, 0.1667, 0.2457], ["N", 0.8333, 0.5, 0.2457], ["N", 0.0, 0.8333, 0.2457], ["N", 1.0, 0.3333, 0.2457], ["H", 0.3333, 1.0, 0.2684], ["H", 0.1667, 0.1667, 0.2684], ["H", 0.3333, 0.5, 0.2684], ["H", 0.5, 0.8333, 0.2684], ["H", 0.6667, 0.6667, 0.2684], ["H", 0.6667, 0.1667, 0.2684], ["H", 0.8333, 0.5, 0.2684], ["H", 0.0, 0.8333, 0.2684], ["H", 1.0, 0.3333, 0.2684], ["O", 0.6704, 0.4913, 0.726], ["Lu", 0.855, 0.5397, 0.9307], ["Sn", 0.5049, 0.3447, 0.9395], ["O", 0.8608, 0.1731, 0.6665], ["Lu", 0.8256, 0.8406, 0.9321], ["O", 0.6985, 0.8453, 0.894], ["O", 0.4924, 0.4982, 0.9596], ["Lu", 0.3619, 0.6617, 0.7517], ["O", 0.8099, 0.5386, 0.789], ["O", 0.5988, 0.1259, 0.7858], ["O", 0.2463, 0.5872, 0.8329], ["O", 0.4974, 0.6131, 0.8345], ["Lu", 0.9181, 0.9059, 0.8098], ["O", 0.3482, 0.6773, 0.9572], ["Sn", 0.4467, 0.294, 0.8706], ["O", 0.6482, 0.9685, 0.7182], ["O", 0.3603, 0.3444, 0.7174], ["Lu", 0.4012, 0.9959, 0.8751], ["O", 0.8397, 0.1118, 0.9112], ["O", 0.3289, 0.6642, 0.6667], ["O", 0.3559, 0.8093, 0.719], ["O", 0.1697, 0.3504, 0.9596], ["Lu", 0.6021, 0.6354, 0.8766], ["Sn", 0.8107, 0.3979, 0.8593], ["O", 0.3118, 0.926, 0.776], ["O", 0.0333, 0.8368, 0.7794], ["Sn", 0.5085, 0.8356, 0.6884], ["Lu", 0.3276, 0.4778, 0.6903], ["O", 0.8476, 0.6904, 0.6659], ["O", 0.2296, 0.1213, 0.7801], ["O", 0.0041, 0.927, 0.8987], ["Lu", 0.3249, 0.4985, 0.9287], ["O", 0.66, 0.9473, 0.8325], ["O", 0.9366, 0.0631, 0.8469], ["O", 0.1353, 0.219, 0.9055], ["O", 0.0765, 0.7905, 0.7234], ["Sn", 0.9556, 0.7572, 0.8709], ["O", 0.0359, 0.6578, 0.8465], ["O", 0.1689, 0.3433, 0.786], ["O", 0.0863, 0.0424, 0.7151], ["O", 0.3722, 0.0965, 0.728], ["Lu", 0.1801, 0.7097, 0.9403], ["O", 0.5174, 0.3347, 0.7845], ["O", 0.3363, 0.8569, 0.8377], ["O", 0.8474, 0.0296, 0.7825], ["O", 0.844, 0.2248, 0.9616], ["O", 0.5874, 0.0179, 0.8921], ["Lu", 0.7213, 0.8773, 0.7501], ["Lu", 0.1501, 0.7528, 0.8055], ["O", 0.1442, 0.8262, 0.6668], ["Lu", 0.6647, 0.634, 0.6935], ["O", 0.7834, 0.6487, 0.9003], ["Lu", 0.2013, 0.6507, 0.8747], ["Lu", 0.1651, 0.047, 0.9338], ["O", 0.5237, 0.007, 0.956], ["O", 0.7982, 0.2089, 0.8474], ["O", 0.8687, 0.311, 0.7863], ["Sn", 0.0001, 0.8584, 0.6894], ["Lu", 0.6838, 0.175, 0.9292], ["O", 0.4296, 0.6576, 0.8954], ["Lu", 0.4089, 0.1213, 0.8015], ["Lu", 0.5187, 0.2917, 0.7036], ["O", 0.5004, 0.4734, 0.6657], ["Lu", 0.5025, 0.0094, 0.7432], ["O", 0.6606, 0.8334, 0.9575], ["Lu", 0.0449, 0.4067, 0.7583], ["Lu", 0.1436, 0.656, 0.6993], ["O", 0.9259, 0.4878, 0.7319], ["Lu", 0.3368, 0.326, 0.7626], ["Sn", 0.0114, 0.1557, 0.6907], ["O", 0.8341, 0.6838, 0.9596], ["O", 0.2845, 0.1038, 0.8881], ["Sn", 0.11, 0.1021, 0.8691], ["O", 0.0009, 0.4957, 0.6682], ["O", 0.9626, 0.2452, 0.722], ["O", 0.7514, 0.7427, 0.7794], ["O", 0.2043, 0.5138, 0.7214], ["O", 0.3183, 0.825, 0.9048], ["O", 0.5077, 0.67, 0.7152], ["Lu", 0.6416, 0.559, 0.8071], ["O", 0.0042, 0.5296, 0.9595], ["O", 0.4289, 0.5367, 0.7819], ["Sn", 0.1867, 0.9748, 0.749], ["O", 0.6752, 0.3576, 0.9585], ["O", 0.1739, 0.8798, 0.9595], ["O", 0.5282, 0.8418, 0.7735], ["O", 0.494, 0.9831, 0.6658], ["O", 0.9897, 0.0046, 0.9591], ["Sn", 0.764, 0.0299, 0.8722], ["Lu", 0.0058, 0.3014, 0.9277], ["O", 0.4809, 0.1677, 0.8446], ["O", 0.2815, 0.2882, 0.845], ["O", 0.8313, 0.8017, 0.719], ["O", 0.842, 0.3653, 0.9042], ["O", 0.9849, 0.9983, 0.6625], ["O", 0.1669, 0.3047, 0.6655], ["O", 0.5462, 0.2485, 0.9058], ["O", 0.6501, 0.2256, 0.7254], ["O", 0.1509, 0.5056, 0.9091], ["O", 0.6662, 0.3243, 0.6676], ["Lu", 0.5187, 0.8402, 0.9246], ["O", 0.0917, 0.9363, 0.8423], ["Sn", 0.2973, 0.4516, 0.8196], ["Lu", 0.7145, 0.3493, 0.7653], ["Lu", 0.8338, 0.3234, 0.696], ["O", 0.6052, 0.4568, 0.8516], ["O", 0.4533, 0.4264, 0.9035], ["O", 0.0386, 0.6846, 0.9042], ["Sn", 0.7667, 0.1262, 0.8058], ["Lu", 0.8725, 0.6644, 0.7508], ["O", 0.8017, 0.7366, 0.8413], ["Lu", 0.4675, 0.7819, 0.8191], ["O", 0.6417, 0.7977, 0.6644], ["O", 0.3455, 0.1872, 0.9596], ["O", 0.1772, 0.6228, 0.7753]]}, "structure_after_r2scan": {"lattice_angstrom": [[9.567, 5.524, 0.0], [-9.567, 5.524, 0.0], [0.0, 0.0, 44.883]], "sites_fractional": [["Ga", 0.9967, 0.4952, 0.6277], ["Ga", 0.1618, 0.829, 0.6263], ["Ga", 0.9928, 0.9933, 0.6218], ["Ga", 0.1602, 0.3262, 0.6246], ["Ga", 0.3301, 0.6643, 0.6252], ["Ga", 0.3311, 0.1624, 0.6169], ["Ga", 0.4988, 0.4941, 0.6252], ["Ga", 0.6623, 0.8254, 0.6247], ["Ga", 0.5008, 0.9953, 0.6264], ["Ga", 0.666, 0.3284, 0.6273], ["Ga", 0.8337, 0.6635, 0.6251], ["Ga", 0.8314, 0.1612, 0.6261], ["N", 0.1627, 0.6632, 0.6116], ["N", 0.3311, 0.9945, 0.6113], ["N", 0.163, 0.1616, 0.6097], ["N", 0.33, 0.4946, 0.6118], ["N", 0.4967, 0.8279, 0.6103], ["N", 0.4999, 0.3285, 0.6104], ["N", 0.6651, 0.6597, 0.6105], ["N", 0.827, 0.9945, 0.61], ["N", 0.6659, 0.163, 0.6115], ["N", 0.8313, 0.4956, 0.6117], ["N", 0.9985, 0.83, 0.6099], ["N", 0.9973, 0.3301, 0.611], ["Ga", 0.1656, 0.6655, 0.5681], ["Ga", 0.3333, 0.9967, 0.5669], ["Ga", 0.1649, 0.1666, 0.5659], ["Ga", 0.3331, 0.4999, 0.5679], ["Ga", 0.4997, 0.8326, 0.5674], ["Ga", 0.5027, 0.335, 0.5666], ["Ga", 0.6671, 0.6663, 0.5674], ["Ga", 0.8312, 0.9996, 0.567], ["Ga", 0.6669, 0.1664, 0.5681], ["Ga", 0.8335, 0.4994, 0.5682], ["Ga", 0.9997, 0.832, 0.567], ["Ga", 0.999, 0.3335, 0.5678], ["N", 0.0, 0.5, 0.553], ["N", 0.1667, 0.8333, 0.553], ["N", 0.0, 0.0, 0.553], ["N", 0.1667, 0.3333, 0.553], ["N", 0.3333, 0.6667, 0.553], ["N", 0.3333, 0.1667, 0.553], ["N", 0.5, 0.5, 0.553], ["N", 0.6667, 0.8333, 0.553], ["N", 0.5, 0.0, 0.553], ["N", 0.6667, 0.3333, 0.553], ["N", 0.8333, 0.6667, 0.553], ["N", 0.8333, 0.1667, 0.553], ["Ga", 0.0, 0.5, 0.5094], ["Ga", 0.1667, 0.8333, 0.5094], ["Ga", 0.0, 0.0, 0.5094], ["Ga", 0.1667, 0.3333, 0.5094], ["Ga", 0.3333, 0.6667, 0.5094], ["Ga", 0.3333, 0.1667, 0.5094], ["Ga", 0.5, 0.5, 0.5094], ["Ga", 0.6667, 0.8333, 0.5094], ["Ga", 0.5, 0.0, 0.5094], ["Ga", 0.6667, 0.3333, 0.5094], ["Ga", 0.8333, 0.6667, 0.5094], ["Ga", 0.8333, 0.1667, 0.5094], ["N", 0.1667, 0.6667, 0.4951], ["N", 0.3333, 1.0, 0.4951], ["N", 0.1667, 0.1667, 0.4951], ["N", 0.3333, 0.5, 0.4951], ["N", 0.5, 0.8333, 0.4951], ["N", 0.5, 0.3333, 0.4951], ["N", 0.6667, 0.6667, 0.4951], ["N", 0.8333, 1.0, 0.4951], ["N", 0.6667, 0.1667, 0.4951], ["N", 0.8333, 0.5, 0.4951], ["N", 0.0, 0.8333, 0.4951], ["N", 1.0, 0.3333, 0.4951], ["Ga", 0.1667, 0.6667, 0.4515], ["Ga", 0.3333, 1.0, 0.4515], ["Ga", 0.1667, 0.1667, 0.4515], ["Ga", 0.3333, 0.5, 0.4515], ["Ga", 0.5, 0.8333, 0.4515], ["Ga", 0.5, 0.3333, 0.4515], ["Ga", 0.6667, 0.6667, 0.4515], ["Ga", 0.8333, 1.0, 0.4515], ["Ga", 0.6667, 0.1667, 0.4515], ["Ga", 0.8333, 0.5, 0.4515], ["Ga", 0.0, 0.8333, 0.4515], ["Ga", 1.0, 0.3333, 0.4515], ["N", 0.0, 0.5, 0.4373], ["N", 0.1667, 0.8333, 0.4373], ["N", 0.0, 0.0, 0.4373], ["N", 0.1667, 0.3333, 0.4373], ["N", 0.3333, 0.6667, 0.4373], ["N", 0.3333, 0.1667, 0.4373], ["N", 0.5, 0.5, 0.4373], ["N", 0.6667, 0.8333, 0.4373], ["N", 0.5, 0.0, 0.4373], ["N", 0.6667, 0.3333, 0.4373], ["N", 0.8333, 0.6667, 0.4373], ["N", 0.8333, 0.1667, 0.4373], ["Ga", 0.0, 0.5, 0.3937], ["Ga", 0.1667, 0.8333, 0.3937], ["Ga", 0.0, 0.0, 0.3937], ["Ga", 0.1667, 0.3333, 0.3937], ["Ga", 0.3333, 0.6667, 0.3937], ["Ga", 0.3333, 0.1667, 0.3937], ["Ga", 0.5, 0.5, 0.3937], ["Ga", 0.6667, 0.8333, 0.3937], ["Ga", 0.5, 0.0, 0.3937], ["Ga", 0.6667, 0.3333, 0.3937], ["Ga", 0.8333, 0.6667, 0.3937], ["Ga", 0.8333, 0.1667, 0.3937], ["N", 0.1667, 0.6667, 0.3794], ["N", 0.3333, 1.0, 0.3794], ["N", 0.1667, 0.1667, 0.3794], ["N", 0.3333, 0.5, 0.3794], ["N", 0.5, 0.8333, 0.3794], ["N", 0.5, 0.3333, 0.3794], ["N", 0.6667, 0.6667, 0.3794], ["N", 0.8333, 1.0, 0.3794], ["N", 0.6667, 0.1667, 0.3794], ["N", 0.8333, 0.5, 0.3794], ["N", 0.0, 0.8333, 0.3794], ["N", 1.0, 0.3333, 0.3794], ["H", 0.3333, 1.0, 0.3567], ["H", 0.1667, 0.1667, 0.3567], ["H", 0.3333, 0.5, 0.3567], ["H", 0.5, 0.8333, 0.3567], ["H", 0.6667, 0.6667, 0.3567], ["H", 0.6667, 0.1667, 0.3567], ["H", 0.8333, 0.5, 0.3567], ["H", 0.0, 0.8333, 0.3567], ["H", 1.0, 0.3333, 0.3567], ["Ga", 0.0014, 0.5022, 0.0006], ["Ga", 0.1683, 0.8449, 0.0011], ["Ga", 0.9983, 0.0037, 0.9999], ["Ga", 0.17, 0.3365, 0.001], ["Ga", 0.3399, 0.6703, 1.0], ["Ga", 0.3358, 0.1706, 0.002], ["Ga", 0.5038, 0.5056, 0.0008], ["Ga", 0.6669, 0.837, 0.999], ["Ga", 0.5046, 0.0032, 0.9968], ["Ga", 0.6718, 0.3376, 0.0012], ["Ga", 0.8357, 0.6717, 0.0009], ["Ga", 0.8359, 0.1742, 0.9998], ["N", 0.1715, 0.674, 0.013], ["N", 0.3405, 0.0058, 0.0141], ["N", 0.1675, 0.1677, 0.0147], ["N", 0.3372, 0.5043, 0.0148], ["N", 0.5022, 0.8379, 0.0139], ["N", 0.5041, 0.3381, 0.0143], ["N", 0.6683, 0.6715, 0.0146], ["N", 0.8329, 0.0048, 0.0138], ["N", 0.6666, 0.1694, 0.0141], ["N", 0.8356, 0.504, 0.0149], ["N", 0.0007, 0.839, 0.0152], ["N", 0.0044, 0.3386, 0.015], ["Ga", 0.1676, 0.6677, 0.0572], ["Ga", 0.3354, 0.0006, 0.0576], ["Ga", 0.1661, 0.1663, 0.058], ["Ga", 0.3338, 0.5007, 0.058], ["Ga", 0.5006, 0.8345, 0.0572], ["Ga", 0.5009, 0.3342, 0.058], ["Ga", 0.6669, 0.6678, 0.0577], ["Ga", 0.833, 0.0005, 0.0573], ["Ga", 0.6661, 0.1662, 0.0574], ["Ga", 0.8337, 0.5006, 0.0581], ["Ga", 1.0, 0.8343, 0.0581], ["Ga", 0.0003, 0.3337, 0.058], ["N", 0.0, 0.5, 0.0721], ["N", 0.1667, 0.8333, 0.0721], ["N", 0.0, 0.0, 0.0721], ["N", 0.1667, 0.3333, 0.0721], ["N", 0.3333, 0.6667, 0.0721], ["N", 0.3333, 0.1667, 0.0721], ["N", 0.5, 0.5, 0.0721], ["N", 0.6667, 0.8333, 0.0721], ["N", 0.5, 0.0, 0.0721], ["N", 0.6667, 0.3333, 0.0721], ["N", 0.8333, 0.6667, 0.0721], ["N", 0.8333, 0.1667, 0.0721], ["Ga", 0.0, 0.5, 0.1157], ["Ga", 0.1667, 0.8333, 0.1157], ["Ga", 0.0, 0.0, 0.1157], ["Ga", 0.1667, 0.3333, 0.1157], ["Ga", 0.3333, 0.6667, 0.1157], ["Ga", 0.3333, 0.1667, 0.1157], ["Ga", 0.5, 0.5, 0.1157], ["Ga", 0.6667, 0.8333, 0.1157], ["Ga", 0.5, 0.0, 0.1157], ["Ga", 0.6667, 0.3333, 0.1157], ["Ga", 0.8333, 0.6667, 0.1157], ["Ga", 0.8333, 0.1667, 0.1157], ["N", 0.1667, 0.6667, 0.13], ["N", 0.3333, 1.0, 0.13], ["N", 0.1667, 0.1667, 0.13], ["N", 0.3333, 0.5, 0.13], ["N", 0.5, 0.8333, 0.13], ["N", 0.5, 0.3333, 0.13], ["N", 0.6667, 0.6667, 0.13], ["N", 0.8333, 1.0, 0.13], ["N", 0.6667, 0.1667, 0.13], ["N", 0.8333, 0.5, 0.13], ["N", 0.0, 0.8333, 0.13], ["N", 1.0, 0.3333, 0.13], ["Ga", 0.1667, 0.6667, 0.1736], ["Ga", 0.3333, 1.0, 0.1736], ["Ga", 0.1667, 0.1667, 0.1736], ["Ga", 0.3333, 0.5, 0.1736], ["Ga", 0.5, 0.8333, 0.1736], ["Ga", 0.5, 0.3333, 0.1736], ["Ga", 0.6667, 0.6667, 0.1736], ["Ga", 0.8333, 1.0, 0.1736], ["Ga", 0.6667, 0.1667, 0.1736], ["Ga", 0.8333, 0.5, 0.1736], ["Ga", 0.0, 0.8333, 0.1736], ["Ga", 1.0, 0.3333, 0.1736], ["N", 0.0, 0.5, 0.1879], ["N", 0.1667, 0.8333, 0.1879], ["N", 0.0, 0.0, 0.1879], ["N", 0.1667, 0.3333, 0.1879], ["N", 0.3333, 0.6667, 0.1879], ["N", 0.3333, 0.1667, 0.1879], ["N", 0.5, 0.5, 0.1879], ["N", 0.6667, 0.8333, 0.1879], ["N", 0.5, 0.0, 0.1879], ["N", 0.6667, 0.3333, 0.1879], ["N", 0.8333, 0.6667, 0.1879], ["N", 0.8333, 0.1667, 0.1879], ["Ga", 0.0, 0.5, 0.2315], ["Ga", 0.1667, 0.8333, 0.2315], ["Ga", 0.0, 0.0, 0.2315], ["Ga", 0.1667, 0.3333, 0.2315], ["Ga", 0.3333, 0.6667, 0.2315], ["Ga", 0.3333, 0.1667, 0.2315], ["Ga", 0.5, 0.5, 0.2315], ["Ga", 0.6667, 0.8333, 0.2315], ["Ga", 0.5, 0.0, 0.2315], ["Ga", 0.6667, 0.3333, 0.2315], ["Ga", 0.8333, 0.6667, 0.2315], ["Ga", 0.8333, 0.1667, 0.2315], ["N", 0.1667, 0.6667, 0.2457], ["N", 0.3333, 1.0, 0.2457], ["N", 0.1667, 0.1667, 0.2457], ["N", 0.3333, 0.5, 0.2457], ["N", 0.5, 0.8333, 0.2457], ["N", 0.5, 0.3333, 0.2457], ["N", 0.6667, 0.6667, 0.2457], ["N", 0.8333, 1.0, 0.2457], ["N", 0.6667, 0.1667, 0.2457], ["N", 0.8333, 0.5, 0.2457], ["N", 0.0, 0.8333, 0.2457], ["N", 1.0, 0.3333, 0.2457], ["H", 0.3333, 1.0, 0.2684], ["H", 0.1667, 0.1667, 0.2684], ["H", 0.3333, 0.5, 0.2684], ["H", 0.5, 0.8333, 0.2684], ["H", 0.6667, 0.6667, 0.2684], ["H", 0.6667, 0.1667, 0.2684], ["H", 0.8333, 0.5, 0.2684], ["H", 0.0, 0.8333, 0.2684], ["H", 1.0, 0.3333, 0.2684], ["O", 0.6576, 0.4786, 0.7262], ["Lu", 0.8516, 0.5299, 0.9319], ["Sn", 0.5014, 0.334, 0.9396], ["O", 0.8531, 0.1654, 0.6667], ["Lu", 0.8237, 0.83, 0.9335], ["O", 0.6966, 0.8387, 0.8951], ["O", 0.4967, 0.4926, 0.9592], ["Lu", 0.3527, 0.6503, 0.752], ["O", 0.8022, 0.5217, 0.7904], ["O", 0.5854, 0.113, 0.7854], ["O", 0.233, 0.5509, 0.8363], ["O", 0.4864, 0.5738, 0.8368], ["Lu", 0.9021, 0.8823, 0.8097], ["O", 0.3467, 0.6691, 0.9578], ["Sn", 0.4436, 0.271, 0.8712], ["O", 0.641, 0.9584, 0.7192], ["O", 0.3464, 0.3323, 0.717], ["Lu", 0.3887, 0.9671, 0.8741], ["O", 0.8405, 0.1257, 0.9064], ["O", 0.3235, 0.6596, 0.6668], ["O", 0.3501, 0.8012, 0.7192], ["O", 0.1805, 0.3397, 0.9608], ["Lu", 0.5992, 0.6271, 0.8779], ["Sn", 0.7994, 0.3912, 0.8563], ["O", 0.2949, 0.9089, 0.7775], ["O", 0.0187, 0.819, 0.7795], ["Sn", 0.5048, 0.8297, 0.6884], ["Lu", 0.3176, 0.469, 0.6902], ["O", 0.8417, 0.6839, 0.666], ["O", 0.2143, 0.107, 0.781], ["O", 0.9963, 0.9088, 0.899], ["Lu", 0.3286, 0.4917, 0.9298], ["O", 0.6425, 0.9345, 0.8331], ["O", 0.929, 0.0444, 0.8472], ["O", 0.135, 0.1964, 0.9056], ["O", 0.0677, 0.7776, 0.7235], ["Sn", 0.9407, 0.7351, 0.8721], ["O", 0.9714, 0.5808, 0.8479], ["O", 0.1545, 0.3226, 0.7861], ["O", 0.0756, 0.0307, 0.716], ["O", 0.3619, 0.0893, 0.7305], ["Lu", 0.1774, 0.7005, 0.9417], ["O", 0.506, 0.3239, 0.7851], ["O", 0.3109, 0.8139, 0.8391], ["O", 0.8314, 0.0074, 0.7837], ["O", 0.8424, 0.2123, 0.9605], ["O", 0.5803, 0.0049, 0.8922], ["Lu", 0.7074, 0.8579, 0.7501], ["Lu", 0.1349, 0.7362, 0.8056], ["O", 0.14, 0.8236, 0.667], ["Lu", 0.6566, 0.6245, 0.6933], ["O", 0.7751, 0.6354, 0.902], ["Lu", 0.1922, 0.6216, 0.8767], ["Lu", 0.1673, 0.0341, 0.9337], ["O", 0.525, 0.0028, 0.956], ["O", 0.7857, 0.2099, 0.8449], ["O", 0.8569, 0.2919, 0.7855], ["Sn", 0.9924, 0.8498, 0.6897], ["Lu", 0.6821, 0.1696, 0.9278], ["O", 0.4256, 0.647, 0.8958], ["Lu", 0.3973, 0.1105, 0.801], ["Lu", 0.5085, 0.2823, 0.7034], ["O", 0.4914, 0.466, 0.6657], ["Lu", 0.4914, 0.9978, 0.7431], ["O", 0.6603, 0.8283, 0.9581], ["Lu", 0.0361, 0.3947, 0.7582], ["Lu", 0.1442, 0.6549, 0.6975], ["O", 0.9075, 0.4701, 0.7341], ["Lu", 0.3243, 0.3113, 0.762], ["Sn", 0.0031, 0.1466, 0.6908], ["O", 0.8353, 0.6772, 0.9605], ["O", 0.2743, 0.0766, 0.8868], ["Sn", 0.102, 0.0769, 0.8691], ["O", 0.9939, 0.4899, 0.6685], ["O", 0.9554, 0.2366, 0.7221], ["O", 0.7364, 0.7231, 0.7802], ["O", 0.1942, 0.5075, 0.7215], ["O", 0.3118, 0.805, 0.9054], ["O", 0.5017, 0.6619, 0.7158], ["Lu", 0.6302, 0.5407, 0.8065], ["O", 0.0012, 0.5209, 0.9601], ["O", 0.4149, 0.5248, 0.783], ["Sn", 0.173, 0.9614, 0.7496], ["O", 0.6737, 0.3491, 0.9581], ["O", 0.1716, 0.8704, 0.9601], ["O", 0.5166, 0.8267, 0.7752], ["O", 0.4911, 0.9775, 0.6661], ["O", 0.9911, 0.0026, 0.9586], ["Sn", 0.7543, 0.0167, 0.8713], ["Lu", 0.0143, 0.2746, 0.9299], ["O", 0.4697, 0.1429, 0.8443], ["O", 0.2785, 0.261, 0.8448], ["O", 0.8236, 0.7877, 0.7199], ["O", 0.8117, 0.3681, 0.8993], ["O", 0.9799, 0.9909, 0.6628], ["O", 0.158, 0.297, 0.6655], ["O", 0.5255, 0.2213, 0.9075], ["O", 0.6375, 0.2122, 0.7247], ["O", 0.1423, 0.4796, 0.9111], ["O", 0.659, 0.3183, 0.6676], ["Lu", 0.5152, 0.8323, 0.9256], ["O", 0.0748, 0.8945, 0.8426], ["Sn", 0.2832, 0.4212, 0.8199], ["Lu", 0.7046, 0.3343, 0.7648], ["Lu", 0.8248, 0.3148, 0.696], ["O", 0.634, 0.4236, 0.8521], ["O", 0.4549, 0.4147, 0.9017], ["O", 0.0366, 0.6705, 0.9032], ["Sn", 0.7496, 0.108, 0.8045], ["Lu", 0.8625, 0.6447, 0.7502], ["O", 0.785, 0.7161, 0.8427], ["Lu", 0.4527, 0.749, 0.8197], ["O", 0.6373, 0.7909, 0.6647], ["O", 0.3418, 0.1794, 0.9601], ["O", 0.1713, 0.607, 0.7781]]}, "definitions": "The barrier for holes is the channel's valence edge less the insulator's, and that for electrons is the insulator's conduction edge less the channel's. By our own rule, the glass's valence edge passes over one filled level for every 20 anions, which in oxides usually puts it 0.2 to 0.7 eV under the highest, and with nitrogen can put it further. Its conduction edge passes over up to as many empty levels that are spread over fewer than ten atoms.", "run_times": ["r²SCAN and HSE06 on the channel's crystal (4 atoms): 11 s on 16 vCPUs (Intel Xeon).", "melt, quench and vibrations of the glass with PET-MAD, 6 runs (106 atoms): 995 to 1,423 s each on 4 vCPUs (Intel Xeon).", "r²SCAN relaxation of the glass in the DFT code, 6 runs (106 atoms): 436 to 1,672 s each on 16 vCPUs (AMD EPYC, Intel Xeon).", "levels of the glass in the DFT code, once with HSE06 and twice with dielectric-dependent PBE0, 6 runs (106 atoms): 531 to 968 s each on 16 vCPUs (AMD EPYC, Intel Xeon).", "melt and quench of the insulator on the channel with PET-MAD, 10 runs (283 atoms): 881 to 1,497 s each on 16 vCPUs (AMD EPYC).", "r²SCAN relaxation of the stack in the DFT code, 10 runs (373 atoms): 369 to 1,228 s each on 16 vCPUs (AMD EPYC, Intel Xeon)."]}